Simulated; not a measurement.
{"formula": "NbAsO4", "space_group": "Pnna", "property": "relaxed structure and formation energy", "method": {"name": "r²SCAN", "program": "dft", "known_error": "On oxides and halides in our tests, it missed measured formation enthalpies by 0.07 eV per atom and volumes by 1% on average. Its competing phases and elements may have used any of our builds. Put on one zero, their energies agreed within 0.13 meV per atom in nine of ten, but about one magnetic run in fifty ended in another state."}, "notes": ["A learned potential took the relaxation's first steps, and DFT finished it. No distortion of lower symmetry was looked for, except any that an order of spins or orbitals brings, so the crystal may be unstable against one.", "The hull is built from a list of measured and predicted phases of these elements, in the same method. Most of those were relaxed by a learned potential and then loosely by DFT, which in a few left the potential's cell as it was.", "In our tests the cohesive energies of 22 transition metals missed by 0.4 eV per atom on average, and a compound carries its elements' errors in proportion.", "A label such as O1 counts that element's sites, in the structure's order.", "The formation energy is relative to bcc Nb, black As (not its usual form) and O₂ molecules.", "The gap in r²SCAN is typically 20 to 30% too narrow, by our tests."], "structure": {"cell": {"a": 5.462, "b": 11.742, "c": 5.029}, "sites": [["Nb", "4d", 0.139, 0.25, 0.25], ["As", "4c", 0.25, 0, 0.6487], ["O", "8e", 0.0874, 0.0899, 0.4161], ["O", "8e", 0.1486, 0.7002, 0.5083]], "relaxed_in": "r²SCAN", "before_relaxation": {"source": "a guess, made by putting other elements into another crystal's structure, and relaxing or resizing it with learned potentials", "space_group": "Pnna", "cell": {"a": 5.502, "b": 11.726, "c": 5.005}, "sites": [["Nb", "4d", 0.1436, 0.25, 0.25], ["As", "4c", 0.25, 0, 0.649], ["O", "8e", 0.0877, 0.0905, 0.4187], ["O", "8e", 0.1456, 0.6997, 0.5069]]}}, "values": {"formation_energy_eV_per_atom": -2.161, "energy_above_hull_meV_per_atom": 52, "cohesive_energy_eV_per_atom": 5.6, "band_gap_eV": 2.83, "gap_is_direct": false, "least_direct_gap_eV": 3.19, "density_g_per_cm3": 4.77, "volume_Å3_per_atom": 13.44, "magnetic_order": "none", "dimensions_of_bonding": 3, "is_polar": false, "nearest_neighbours_Å": {"As–O": 1.81, "Nb–O": 1.84}, "neighbours": {"Nb": "6 O (2 at 1.84, 2 at 2.07 and 2 at 2.08 Å, the nearest two 102° apart) [NbO₆ octahedron, uneven bonds, angles 81 to 102°]", "As": "4 O (2 at 1.81 and 2 at 2.15 Å, the nearest two 99° apart)", "O1": "2 As at 1.81 and 2.15 Å and 1 Nb at 2.08 Å", "O2": "2 Nb at 1.84 and 2.07 Å (144° apart)"}, "shortest_distances_of_other_pairs_Å": {"Nb–Nb": 3.71}, "lowest_mixture_of_other_formulas": [{"formula": "Nb2O5", "space_group": "C2/c", "share_of_atoms": 0.583, "formation_energy_eV_per_atom": -2.889, "structure_is_from": "the Materials Project"}, {"formula": "As2O3", "space_group": "P2_1/c", "share_of_atoms": 0.417, "formation_energy_eV_per_atom": -1.265, "structure_is_from": "the Materials Project"}], "energy_above_that_mixture_meV_per_atom": 52}, "notes_on_the_results": {"notes": ["Through its 6 O, Nb shares corners with 4 Nb (Nb–O–Nb 144°) and 4 As. Through its 4 O, As shares edges with 2 As, and corners with 4 Nb.", "Another structure of this formula, one built by analogy with a form of BiNbO₄, in space group P-1, lies 33 meV per atom below the crystal. That structure has a formation energy of −2.193 eV per atom and 13.8 Å³ per atom, and is listed with 24 atoms in its primitive cell. On its own mesh of k-points, that structure's gap is 2.6 eV in r²SCAN.", "The relaxed crystal is itself among the listed phases, one built by analogy with a form of NbSbO₄.", "No moments survive from a start with parallel spins.", "The band gap is indirect, from a point near k = (0, 0, 0.24) to a point near k = (0.5, 0.17, 0.5). The least direct gap lies at a point near k = (0.25, 0, 0.29). Here k is in the reciprocal axes of the conventional cell."]}, "run_times": {"relaxation_and_ground_state": ["The learned potential PET-MAD, first guess at the structure, which DFT may not use (24 atoms): 14 s on 4 vCPUs (AMD EPYC).", "r²SCAN single point, 2 runs (24 atoms): 20 s (36 k-points, spin-polarised) and 22 s (120 k-points) on 4 vCPUs (AMD EPYC).", "r²SCAN relaxation (24 atoms, 36 k-points, 8 steps): 13 s on 16 vCPUs (AMD EPYC).", "r²SCAN single point with band energies, 2 runs (24 atoms, 36 k-points): 11 s (bands at 38 k-points) and 12 s (bands at 72 k-points) on 16 vCPUs (AMD EPYC).", "Together these used 13 vCPU-minutes."]}}